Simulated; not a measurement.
{"material": "amorphous SiO₂/largely crystalline HfO₂ with an oxide layer of 50% Hg and 50% Lu", "family": "dipole layers between amorphous silica and largely crystalline hafnia", "design": {"dopant": "Lu", "codopant": "Hg", "share": 50}, "added_cations_1e14_per_cm2": {"Hg": 3.63, "Lu": 3.63}, "method": "Learned potentials made this structure. NEP89 quenched the two films, and PET-MAD relaxed them, and then, with every mass set to 25 u, melted the middle of the stack at 5000 K, held it at 3200 K for 4.5 ps, cooled it to 1400 K in 9 ps and then to 100 K, and relaxed it. r²SCAN at 500 eV (PAW, Γ point, dipole correction) then relaxed it for up to 12 steps, towards 0.12 eV/Å. Atoms tagged 0 stayed where the potentials put them, and those tagged 2 moved as one body. The undoped stacks' and crystalline oxides' values were calculated beforehand in the DFT code, with the same PAW files. A threshold shift is the vacuum step of a blank, which is the same stack with a layer of HfO₂, less this stack's.", "check_against_measurements": "This method missed its check: for six elements, differences between mean shifts were 0.32 V off, where 0.25 was allowed and predicting no change gives 0.44. That supports a large change's direction, and not its size. The other quantities are unchecked. No measured shift was compared for Hg. No measured shift was compared for Lu.", "limits": "There is no silicon channel, gate metal or fixed charge, and the layer was put at the interface by hand. The potentials have no explicit long-range electrostatics. PET-MAD's energies favour large dipoles more than r²SCAN's do, so it probably exaggerates differences between layers. The slab's free faces can set its gap. The melt's height is fixed by an assumed volume for each oxide, which the added thickness mostly repeats.", "note": "This is one small glass. Its step scatters from glass to glass by 0.6 to 1.2 V, depending on the layer, so only the mean of many is a prediction. A state's shares are as the DFT code divides it among the atoms, and another division would give other shares.", "zero_of_the_shifts": "The blank only adds HfO₂ to HfO₂, which should shift nothing, yet its vacuum step lies 0.26 ± 0.05 V from that of the stack with no layer, for an unknown cause. So the zero of these shifts is unsure by about that much, and those from the blank were mostly more negative than the measured ones.", "left_out_of_the_mean_because": "the gap was under 0.2 eV", "r2SCAN": {"vacuum_step_hafnia_less_silica_eV": 0.841, "slab_gap_eV": 0.052, "highest_filled_state_shares": {"O": 0.81, "Si": 0.0, "Hf": 0.05, "Lu": 0.0, "Hg": 0.13}, "lowest_empty_state_shares": {"O": 0.43, "Si": 0.03, "Hf": 0.01, "Lu": 0.0, "Hg": 0.52}, "threshold_shift_V": -1.388, "largest_force_left_eV_per_angstrom": 2.296, "dopants": {"Hg": {"effective_coordination_number": 2.52, "oxygen_bond_angstrom": 2.106, "share_of_its_oxygens_on_Si": 0.6, "share_of_its_oxygens_on_Hf": 0.6}, "Lu": {"effective_coordination_number": 5.07, "oxygen_bond_angstrom": 2.181, "share_of_its_oxygens_on_Si": 0.47, "share_of_its_oxygens_on_Hf": 0.71}}, "Si_O_Si_bridges": 38, "oxygens_on_one_Si": 20, "O_O_bonds": 0}, "structure_from_the_learned_potentials": {"cell_angstrom": [10.5, 10.5, 29.0], "elements": "O O Si Si O O O O O Si O O O Si Si Si O O Si O Si O O Si O Si O Si O O O O O O O Si Si O Si O Si Si Si O O O Si Si O Si O O O O Si O O Si O O O O O O Si O O O O O Si O Hf O O O O Hf Hf Hf O O O O O Hf O Hf O Hf O O O O Hf Hf O O Hf O O O Hf Hf Hf O O O O Hf O O Hf O O Hf Hf O O O O O O O O Hf O Hf O O O O Hf O O O Hf Hf O Hf O O Hf O O O Lu Lu O O O Lu Hg Hg O O Hg Lu Hg O O O", "tags": "010111000101001111101011001110110110000000100001010000011011101101010011221212221111212121112222121211121222112221121122122111121112122122211212111111111111111111", "positions_angstrom": [[4.548, 9.423, 6.227], [9.947, 3.614, 9.156], [1.286, 8.733, 8.836], [9.932, 4.575, 10.436], [3.337, 10.158, 14.579], [2.542, 1.402, 10.408], [8.358, 1.677, 8.397], [8.595, 7.397, 7.69], [8.01, 4.345, 7.502], [4.836, 6.586, 10.166], [7.079, 8.586, 5.737], [10.481, 1.484, 10.885], [4.397, 6.359, 8.614], [4.321, 5.8, 7.117], [6.986, 7.427, 11.086], [3.3, 5.126, 13.746], [8.246, 8.024, 10.175], [4.701, 2.75, 10.759], [8.558, 0.099, 18.182], [0.946, 1.65, 8.379], [9.284, 7.205, 9.151], [2.76, 8.645, 8.148], [6.289, 1.06, 9.779], [1.953, 10.468, 15.284], [8.089, 6.135, 5.511], [7.242, 4.876, 6.158], [9.054, 5.788, 9.846], [3.45, 2.538, 9.765], [6.236, 5.845, 10.838], [6.336, 0.711, 5.255], [0.658, 8.698, 18.226], [3.452, 6.237, 10.953], [6.229, 2.314, 7.294], [0.727, 2.385, 17.994], [5.864, 8.884, 17.515], [0.662, 1.818, 6.768], [0.393, 9.435, 6.161], [3.767, 2.085, 8.229], [6.037, 2.273, 5.697], [2.039, 2.406, 6.192], [8.977, 3.139, 7.966], [6.831, 1.205, 8.295], [1.081, 0.942, 9.888], [0.237, 0.528, 5.862], [6.647, 10.227, 7.674], [4.456, 2.57, 5.556], [3.451, 2.866, 6.811], [6.324, 9.064, 15.993], [1.895, 8.942, 5.719], [2.429, 4.95, 11.028], [9.952, 2.892, 6.683], [6.951, 3.549, 5.185], [3.434, 4.455, 7.094], [9.718, 8.455, 5.568], [8.378, 7.651, 6.103], [2.745, 3.992, 9.771], [0.851, 5.228, 10.916], [3.227, 8.516, 6.574], [3.599, 8.335, 19.383], [9.198, 3.888, 11.674], [5.554, 8.04, 10.458], [3.613, 6.975, 6.247], [6.861, 2.499, 11.984], [6.197, 0.097, 15.438], [6.135, 9.835, 6.176], [3.79, 2.92, 19.249], [0.512, 7.299, 9.012], [2.123, 0.698, 16.76], [0.296, 9.447, 7.774], [5.799, 5.492, 6.551], [5.764, 1.576, 11.226], [1.211, 9.787, 10.038], [1.356, 0.215, 22.285], [5.191, 8.969, 21.806], [6.463, 0.202, 20.199], [10.488, 0.219, 23.758], [0.582, 5.974, 17.694], [9.193, 1.965, 23.385], [1.356, 7.215, 22.284], [9.193, 8.964, 23.388], [7.897, 8.686, 15.654], [5.198, 0.393, 12.113], [0.831, 0.951, 14.611], [4.319, 0.43, 18.837], [5.236, 7.218, 23.764], [0.176, 5.324, 19.556], [8.048, 0.215, 23.814], [4.377, 4.797, 19.823], [2.468, 1.965, 22.002], [7.764, 6.82, 14.664], [2.898, 7.051, 16.548], [9.292, 0.39, 19.609], [10.489, 7.218, 23.759], [8.048, 3.716, 23.812], [3.941, 8.964, 23.389], [6.605, 7.215, 22.29], [9.11, 6.761, 19.564], [10.441, 5.471, 21.801], [2.564, 1.337, 18.652], [7.716, 1.966, 22.002], [6.358, 7.401, 20.174], [6.196, 3.654, 20.16], [6.819, 1.914, 15.932], [1.356, 3.715, 22.284], [2.267, 7.338, 18.422], [8.047, 7.214, 23.815], [5.237, 0.217, 23.763], [7.717, 5.466, 22.001], [8.462, 8.98, 18.289], [5.72, 1.901, 19.247], [7.719, 8.965, 22.002], [5.237, 3.717, 23.764], [3.94, 5.465, 23.39], [8.674, 2.374, 15.586], [1.163, 3.632, 20.265], [3.941, 1.964, 23.391], [5.401, 9.033, 19.492], [3.184, 4.508, 15.24], [10.442, 8.97, 21.802], [5.19, 5.47, 21.807], [0.988, 7.24, 20.23], [10.488, 3.717, 23.757], [2.796, 3.716, 23.812], [2.704, 4.26, 12.483], [0.467, 3.818, 15.258], [10.239, 2.246, 19.759], [1.272, 8.973, 15.408], [6.606, 0.214, 22.291], [1.418, 0.611, 20.062], [6.951, 5.842, 16.176], [6.037, 3.263, 14.645], [2.796, 0.215, 23.813], [6.404, 4.195, 12.896], [10.441, 1.97, 21.8], [2.47, 8.966, 21.998], [5.587, 8.029, 14.967], [9.192, 5.465, 23.386], [6.604, 3.716, 22.29], [5.19, 1.971, 21.806], [0.059, 1.993, 16.112], [5.144, 5.499, 18.222], [2.795, 7.215, 23.812], [9.921, 8.572, 19.764], [2.468, 5.466, 22.0], [9.579, 0.283, 16.916], [7.327, 1.117, 17.916], [3.445, 8.104, 14.798], [9.942, 8.628, 16.428], [7.298, 7.616, 12.646], [9.715, 6.813, 15.18], [9.248, 3.88, 19.361], [5.134, 4.665, 16.255], [6.951, 10.074, 13.073], [9.14, 0.478, 12.069], [4.879, 5.408, 13.491], [2.619, 5.545, 19.261], [10.081, 3.811, 13.452], [1.174, 5.793, 15.689], [7.328, 6.242, 18.43], [2.405, 6.491, 13.827], [7.887, 5.131, 13.594], [5.672, 2.838, 17.288]]}, "structure_after_r2SCAN": {"cell_angstrom": [10.5, 10.5, 29.0], "elements": "O O Si Si O O O O O Si O O O Si Si Si O O Si O Si O O Si O Si O Si O O O O O O O Si Si O Si O Si Si Si O O O Si Si O Si O O O O Si O O Si O O O O O O Si O O O O O Si O Hf O O O O Hf Hf Hf O O O O O Hf O Hf O Hf O O O O Hf Hf O O Hf O O O Hf Hf Hf O O O O Hf O O Hf O O Hf Hf O O O O O O O O Hf O Hf O O O O Hf O O O Hf Hf O Hf O O Hf O O O Lu Lu O O O Lu Hg Hg O O Hg Lu Hg O O O", "tags": "010111000101001111101011001110110110000000100001010000011011101101010011221212221111212121112222121211121222112221121122122111121112122122211212111111111111111111", "positions_angstrom": [[4.548, 9.423, 6.227], [9.927, 3.63, 9.168], [1.286, 8.733, 8.836], [9.941, 4.621, 10.432], [3.251, 10.769, 14.375], [2.447, 1.564, 10.44], [8.358, 1.677, 8.397], [8.595, 7.397, 7.69], [8.01, 4.345, 7.502], [4.81, 6.751, 10.124], [7.079, 8.586, 5.737], [10.354, 1.344, 10.817], [4.397, 6.359, 8.614], [4.321, 5.8, 7.117], [6.988, 7.61, 10.969], [3.369, 5.565, 13.65], [8.289, 8.113, 10.105], [4.67, 2.973, 10.59], [8.547, 0.598, 18.111], [0.946, 1.65, 8.379], [9.301, 7.213, 9.138], [2.76, 8.645, 8.148], [6.28, 1.112, 9.799], [1.892, 11.092, 15.12], [8.089, 6.135, 5.511], [7.242, 4.876, 6.158], [9.012, 5.816, 9.867], [3.334, 2.673, 9.712], [6.257, 6.059, 10.747], [6.336, 0.711, 5.255], [0.621, 9.255, 18.145], [3.399, 6.44, 10.86], [6.229, 2.314, 7.294], [0.688, 2.939, 17.934], [5.895, 9.455, 17.326], [0.662, 1.818, 6.768], [0.393, 9.435, 6.161], [3.767, 2.085, 8.229], [6.037, 2.273, 5.697], [2.039, 2.406, 6.192], [8.977, 3.139, 7.966], [6.831, 1.205, 8.295], [1.052, 0.933, 9.89], [0.237, 0.528, 5.862], [6.647, 10.227, 7.674], [4.456, 2.57, 5.556], [3.451, 2.866, 6.811], [6.363, 9.551, 15.802], [1.895, 8.942, 5.719], [2.401, 5.135, 11.002], [9.952, 2.892, 6.683], [6.951, 3.549, 5.185], [3.434, 4.455, 7.094], [9.718, 8.455, 5.568], [8.378, 7.651, 6.103], [2.657, 4.134, 9.744], [0.812, 5.368, 10.892], [3.227, 8.516, 6.574], [3.595, 9.003, 19.214], [9.354, 3.818, 11.686], [5.534, 8.226, 10.369], [3.613, 6.975, 6.247], [6.84, 2.707, 11.858], [6.44, 0.59, 15.248], [6.135, 9.835, 6.176], [3.795, 3.525, 19.203], [0.512, 7.299, 9.012], [2.061, 1.335, 16.597], [0.296, 9.447, 7.774], [5.799, 5.492, 6.551], [5.667, 1.825, 11.121], [1.304, 9.805, 10.019], [1.337, 0.789, 22.226], [5.171, 9.543, 21.747], [6.431, 0.763, 20.115], [10.468, 0.793, 23.699], [0.601, 6.482, 17.666], [9.174, 2.539, 23.326], [1.336, 7.789, 22.225], [9.174, 9.537, 23.329], [7.877, 8.996, 15.405], [5.009, 0.813, 12.142], [0.736, 1.536, 14.453], [4.312, 1.038, 18.67], [5.217, 7.792, 23.705], [0.168, 5.872, 19.53], [8.028, 0.789, 23.755], [4.416, 5.383, 19.801], [2.448, 2.539, 21.943], [8.037, 7.1, 14.546], [2.84, 7.621, 16.482], [9.33, 0.893, 19.505], [10.469, 7.792, 23.7], [8.028, 4.29, 23.753], [3.921, 9.538, 23.33], [6.585, 7.789, 22.231], [9.104, 7.297, 19.547], [10.421, 6.045, 21.742], [2.565, 1.967, 18.561], [7.696, 2.539, 21.943], [6.281, 8.002, 20.131], [6.223, 4.228, 20.088], [6.892, 2.386, 15.927], [1.336, 4.289, 22.226], [2.251, 7.927, 18.387], [8.028, 7.788, 23.756], [5.217, 0.791, 23.704], [7.697, 6.04, 21.942], [8.435, 9.483, 18.214], [5.707, 2.467, 19.209], [7.699, 9.538, 21.943], [5.217, 4.291, 23.705], [3.92, 6.039, 23.331], [8.692, 2.934, 15.496], [1.158, 4.193, 20.181], [3.921, 2.538, 23.332], [5.425, 9.61, 19.331], [3.329, 5.018, 15.166], [10.422, 9.544, 21.743], [5.17, 6.044, 21.748], [0.989, 7.81, 20.147], [10.468, 4.29, 23.698], [2.776, 4.29, 23.753], [2.705, 4.567, 12.491], [0.579, 4.277, 15.272], [10.22, 2.797, 19.726], [1.214, 9.592, 15.305], [6.586, 0.788, 22.232], [1.441, 1.225, 19.958], [7.02, 6.16, 15.806], [6.1, 3.687, 14.554], [2.776, 0.789, 23.754], [6.432, 4.544, 12.858], [10.421, 2.544, 21.741], [2.45, 9.54, 21.939], [5.428, 8.719, 14.756], [9.173, 6.039, 23.328], [6.585, 4.29, 22.231], [5.17, 2.544, 21.747], [0.047, 2.473, 16.091], [5.343, 6.037, 18.195], [2.775, 7.789, 23.753], [9.906, 9.134, 19.717], [2.448, 6.04, 21.941], [9.512, 0.761, 16.792], [7.343, 1.653, 17.882], [3.279, 8.679, 14.726], [9.932, 9.1, 16.373], [7.288, 8.038, 12.523], [9.904, 7.216, 15.124], [9.221, 4.444, 19.328], [5.23, 5.171, 16.253], [6.288, 9.905, 12.831], [8.551, 1.517, 11.866], [4.922, 5.762, 13.178], [2.739, 6.163, 19.183], [10.238, 4.112, 13.468], [1.291, 6.214, 15.718], [7.351, 6.44, 18.82], [2.491, 6.934, 13.707], [7.969, 5.577, 13.2], [5.705, 3.357, 17.23]]}, "run_times": ["melt and quench of 2 cells with the learned potential PET-MAD, 64 runs (162 atoms): 2,402 to 5,779 s each on 4 vCPUs (AMD EPYC, Intel Xeon).", "r²SCAN relaxation, 122 runs (162 atoms): 155 to 1,559 s each on 16 vCPUs (AMD EPYC, Intel Xeon).", "HSE06 single point, 3 runs (162 atoms): 502 to 911 s each on 16 vCPUs (AMD EPYC, Intel Xeon)."]}